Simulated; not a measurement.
{"material": "amorphous As₁₀Se₇₆S₁₄", "nominal_atomic_percent": {"As": 10.0, "S": 14.0, "Se": 76.0}, "how_its_cells_were_made": "A learned potential (a NEP) cooled 6 melts of about 100 atoms (starting temperature 1200 K) at 0.7 K/ps, under 0.3 GPa, and another, PET-MAD, annealed them. VASP, in r²SCAN+rVV10 without spin, then relaxed each glass's atoms and volume at 0 K. The melts were cooled under a load, which was chosen to bring six trial glasses near their measured densities. So fast a quench leaves more disorder than a real glass has, and the composition may really crystallise or unmix.", "cell": "Number 3 of 6. One cell's values scatter about the glass's.", "atoms_in_the_cell": {"As": 10, "S": 14, "Se": 76}, "structure": {"method": "A learned potential's quench, last relaxed in r²SCAN+rVV10 by our DFT code.", "cubic_cell_side_angstrom": 14.634, "positions_angstrom": {"As": [[1.75, 5.57, 1.8], [10.33, 6.85, 2.34], [4.65, 11.5, 11.9], [12.33, 7.91, 14.17], [11.28, 14.28, 2.49], [14.55, 7.42, 7.31], [13.51, 9.97, 5.18], [11.73, 10.79, 8.89], [2.84, 4.73, 9.35], [4.66, 6.13, 3.34]], "S": [[14.53, 11.51, 9.76], [12.85, 7.6, 10.24], [6.06, 4.13, 10.47], [5.76, 8.19, 7.47], [11.24, 13.52, 13.98], [2.83, 4.87, 3.73], [1.02, 0.15, 2.83], [9.63, 14.56, 13.51], [10.4, 0.22, 4.5], [10.4, 6.92, 14.62], [2.69, 1.71, 10.79], [6.16, 12.9, 12.75], [7.16, 5.86, 10.26], [14.17, 5.45, 6.14]], "Se": [[3.18, 11.43, 1.69], [9.33, 12.91, 2.03], [13.92, 6.04, 13.67], [5.49, 11.89, 1.53], [14.05, 13.62, 6.1], [7.99, 7.2, 2.88], [5.55, 3.9, 12.6], [13.16, 4.44, 3.27], [7.84, 12.41, 11.29], [7.78, 7.59, 6.74], [2.76, 1.47, 2.96], [14.16, 3.11, 8.89], [0.02, 8.26, 11.3], [7.78, 0.54, 8.25], [10.58, 2.16, 10.17], [7.71, 9.5, 3.23], [3.01, 10.6, 3.85], [11.35, 9.16, 10.68], [7.92, 3.89, 2.38], [13.72, 3.13, 1.43], [14.14, 12.28, 1.01], [12.75, 4.09, 14.14], [7.21, 2.54, 13.61], [0.25, 14.47, 0.72], [11.64, 1.82, 5.37], [11.17, 11.34, 13.28], [8.5, 4.14, 0.09], [8.19, 14.47, 0.82], [9.17, 8.11, 8.54], [5.5, 2.64, 6.04], [11.51, 11.74, 5.59], [11.07, 9.1, 2.69], [1.3, 11.19, 13.11], [11.07, 12.66, 10.35], [13.13, 8.38, 1.8], [5.22, 10.03, 6.41], [2.74, 4.97, 6.95], [7.37, 10.22, 10.88], [4.74, 0.22, 2.65], [5.03, 13.75, 4.74], [2.2, 2.12, 14.37], [1.63, 14.44, 10.05], [8.47, 1.11, 10.42], [9.47, 10.65, 5.75], [11.08, 3.76, 4.09], [8.48, 9.0, 12.75], [1.21, 2.42, 12.24], [5.36, 7.73, 12.65], [14.16, 12.12, 11.96], [11.0, 14.03, 8.4], [13.29, 14.53, 8.11], [3.03, 12.79, 13.16], [10.32, 4.29, 11.12], [5.57, 1.28, 7.95], [5.59, 4.02, 2.55], [1.09, 8.41, 5.54], [0.49, 4.98, 9.92], [12.44, 8.59, 6.83], [9.08, 5.23, 9.35], [12.77, 4.31, 7.37], [9.27, 10.58, 8.14], [4.09, 12.46, 9.04], [3.51, 7.18, 1.41], [2.55, 14.09, 7.99], [12.69, 12.34, 2.95], [2.99, 4.34, 0.12], [3.29, 7.06, 9.74], [3.33, 6.7, 12.07], [5.92, 11.87, 7.74], [3.01, 12.63, 5.09], [9.0, 10.66, 14.22], [1.16, 9.7, 9.81], [5.09, 4.86, 6.71], [0.34, 11.44, 6.45], [6.48, 9.8, 1.14], [4.49, 9.7, 13.57]]}}, "density": {"method": "The volume that VASP's r²SCAN+rVV10 gave after the learned potential's quench.", "known_error": "It was about 4% under the measured density in 32 chalcogenide glasses and films.", "g_per_cm3": 3.82}, "thermal_conductivity": {"method": "Calculated by the harmonic theory of Allen and Feldman, in r²SCAN+rVV10 without spin, by our plane-wave PAW DFT code. That relaxed the cell's atoms again at its volume, to 0.003 eV/Å, and found its force constants by perturbation theory, at 300 eV and Γ. They were interpolated to 4×4×4 wavevectors, with the long-ranged forces of the Born charges. A mode's diffusivity sums its couplings to the others by the heat flux, and we gave that sum's delta function a Gaussian's standard deviation of 0.37 meV, which is four spacings of the lower half of the modes. The modes have Bose–Einstein statistics, and the structure is frozen at every temperature. Anharmonicity, the long free paths of sound waves, any electrons' heat and a film's interfaces are left out.", "known_error": "It usually reads low, and it failed its check on changes. For about 35 chalcogenide glasses and films at room temperature, it gave a median of about 0.75 of the measured value, and 0.6 to 1.15 for eight in ten. Most bulk selenides read about 0.7, as did Ge₂Sb₂Te₅, the best-measured film, while one laboratory's films and two Te-rich glasses mostly read high. It followed the changes among bulk Ge–Ga–Se glasses, but among like tellurides it did worse than assuming none. Other temperatures are unchecked, and many such glasses soften or crystallise below 600 K.", "at_300_k_w_per_m_k": 0.111, "along_x_y_and_z_at_300_k_w_per_m_k": [0.112, 0.108, 0.114], "by_temperature_w_per_m_k": {"100 K": 0.104, "150 K": 0.108, "200 K": 0.11, "250 K": 0.111, "300 K": 0.111, "400 K": 0.112, "500 K": 0.112, "600 K": 0.112}}, "dielectric_response": {"method": "Perturbation theory in r²SCAN+rVV10 by our DFT code, on one shifted k-point, with the ions' part from the harmonic modes at Γ. One soft mode can dominate that part in a cell.", "known_error": "These weren't checked against measurements, and defect levels in a quenched cell's gap can inflate them. In 99 chalcogenide cells the electronic constant was a median 6% above that of a method in VASP, and the static one 9%.", "electronic_dielectric_constant": 6.82, "static_dielectric_constant": 8.92, "mean_born_charges_e": {"As": 1.7, "S": -0.5, "Se": -0.13}}, "run_times": ["r²SCAN+rVV10 relaxation, perturbation theory with a field and Allen–Feldman sums in our DFT code (100 atoms): 1,079 s on 16 vCPUs (AMD EPYC)."]}